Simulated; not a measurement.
{"property": "core-level binding energies and their shifts (XPS)", "surface": "Ru(0001), with a quarter layer of O in hcp hollows (2×2)", "species": "GeCl4 (germanium tetrachloride), adsorbed whole. 1 of its Cl is bonded to 1 Ru of the surface.", "structure_from": "r²SCAN+rVV10 in our DFT code relaxed it, after a search with a learned potential. It's the lowest structure found in which the adsorbate stays whole, but the search also met a lower product of a reaction. In that functional it lies at -0.92 eV from the clean slab and the free adsorbate.", "series": ["Core levels after adsorption of the compounds MCl4 on Ru(0001), with a quarter layer of O in hcp hollows (2×2), changing the central atom M", "Core levels after adsorption of GeCl4 on the metals, nitrides and oxides that meet in selective deposition, changing the surface", "Core levels after adsorption of GeCl4 on Ru(0001), changing how the surface is ended"], "slab": "The slab was cut from the bulk crystal, with 4 atomic layers. The lowest 2 are held at the bulk's places. Here its cell has 64 Ru, 4 O, Ge and 4 Cl in all, on 1.01 nm², which makes 0.99 of the added species per nm².", "definition": "A binding energy is the energy that takes one electron out of that atom's core shell, with the other electrons relaxed and the nuclei held, as in the main line of an X-ray photoelectron spectrum (XPS). It counts from the Fermi level. For a shift from a gas, the clean face's work function is added. A shift is this line less the other, so that a positive one is a higher binding energy. Its initial-state part is the change in the depth of the shell's Kohn–Sham level without a hole, and its final-state part is the rest, which is negative where the hole is better screened. Satellites, multiplets and vibrations are left out.", "method": "Plane-wave PAW DFT in VASP 6.6.1, in r²SCAN, RPBE and PBEsol, all on that one structure, with a cutoff of 450 eV, real-space projectors, Gaussian smearing of 0.15 eV, a shifted 3×3 mesh, and the Coulomb kernel cut off across the vacuum. The PAW files are Ru, O, Ge_d and Cl_GW. Each energy is the difference of two self-consistent total energies, with and without the hole (ΔSCF). The hole is spherical and has no spin, and the rest of the core is frozen. The runs have no spin. The electron goes to the Fermi level. Our own classical correction, for a charge and its mirror image with the calculated dipole, takes out the repulsion of the hole's periodic images. Ge's 3d shell is in the valence, so a hole in its 3p shell stands in for one in 3d. Charges are Bader's, from critic2, and count the hole's own. They're only a rough guide to a shift, since a hole makes its atom's basin swell, and the border between two atoms of one element moves easily. So a species' gain of Bader electrons overstates what the hole draws from the slab, most of all where its atom is bonded to the surface. A bond here is a distance within about 0.4 Å of the sum of two covalent radii.", "scale": "The calculation gives only differences, so each functional is made to match one measured line of each element, which no shift depends on: Ge 3d5/2 at 36.85 eV in GeH4 gas (our estimate from the unresolved doublet's 36.9 eV in Perry and Jolly, 1973, on a later calibration); Cl 2p3/2 at 207.39 eV in HCl gas (as given by Beach, 1985); Ru 3d5/2 at 280 eV from the Fermi level in ruthenium (as given by the X-Ray Data Booklet).", "known_errors": "Our lab check was on faces of metals, clean and with atoms or small molecules. r²SCAN missed 19 measured shifts of the substrate's own top atoms by 0.07 eV on average, or 20% of their mean size (RPBE by 0.06 eV and PBEsol by 0.06 eV), and by 0.1 at most, and had the right sign in 15 of the 15 of 0.2 eV or more. It missed 34 binding energies by 0.20 eV on average, or 0.05% (RPBE by 0.26 eV and PBEsol by 0.27 eV), and by 0.7 at most. In a change of those from one species or surface to another it missed by 0.29 eV, or 23% of the changes' mean size. That met our own marks. It had no case like this one, with such a species on this sort of substrate, so these values' errors may be larger. On the molecules by which we chose the PAW files, r²SCAN's shifts differed on average from those of all-electron PySCF, whose whole core relaxes, by 0.04 eV for Ge (1%; 5 molecules; 0.10 eV in the final-state part alone), 0.09 eV for Cl (3%; 7 molecules; 0.03 eV in the final-state part alone) and 0.34 eV for Ru (5%; 3 molecules; 0.07 eV in the final-state part alone). In tests on Al, Cu or Ru, a line moved by 0.02 eV on average and 0.07 at most with the holes twice as far apart, at the same coverage (6 holes, in PBEsol); by 0.01 eV on average and 0.02 at most with a finer k-mesh (6 holes, in PBEsol); by 0.04 eV on average and 0.14 at most with a cutoff of 600 eV and exact projectors (6 holes, in r²SCAN). At the top of a tall species the holes' distance moved one by 0.11 eV. No thicker slab of a metal was tested. No shift of a surface species from a free molecule was checked against measurements, and such a one also has the error of the face's vacuum level. The lines are for this coverage, and include the field of the species in the other cells. In three PBEsol tests outside metals, a quarter of the coverage moved a line by 0.14 to 0.37 eV, or 14 to 27% of the species' change to the vacuum level. A line also depends on its structure: bonds 0.02 Å shorter moved one molecule's Hf 4f by 0.22 eV.", "substrate": {"about": "Its own lines are of a hole in a supercell of 96 atoms of the bulk crystal, at the slab's calculated lattice. The scales' crystals have lattices of their own, so even a pure metal's line can differ a little from the one that sets its scale.", "binding_energy_eV": {"Ru 3d5/2": {"r²SCAN": 279.99, "RPBE": 280.0, "PBEsol": 279.99}}, "clean_face's_work_function_eV": {"r²SCAN": 5.21, "RPBE": 5.02, "PBEsol": 5.3}, "work_function_with_the_species_in_r²SCAN_eV": 4.88}, "lines": [{"line": "Ge 3d5/2", "atom": "Ge1", "which_is": "Ge in GeCl4, bonded to 4 Cl", "atoms_like_it_with_itself": 1, "bond_lengths_ang": {"Cl": [2.12, 2.12, 2.12, 2.2]}, "height_over_the_clean_face's_outermost_heavy_atom_ang": 2.7, "binding_energy_eV": {"r²SCAN": 31.4, "RPBE": 31.29, "PBEsol": 31.23}, "shifts": [{"from": "free GeCl4's Ge bonded to 4 Cl", "eV": {"r²SCAN": -2.8, "RPBE": -2.92, "PBEsol": -2.72}, "initial-state_part_in_r²SCAN_eV": 0.47, "final-state_part_in_r²SCAN_eV": -3.27}], "in_r²SCAN": {"bader_charge_without_and_with_the_hole_e": [1.86, 1.67], "species'_gain_of_bader_electrons_with_the_hole": 1.06, "correction_for_the_hole's_images_already_included_eV": 0.0}}, {"line": "Cl 2p3/2", "atom": "Cl2", "which_is": "Cl in GeCl4, bonded to Ge, and to Ru of the surface", "atoms_like_it_with_itself": 1, "bond_lengths_ang": {"Ge": [2.2], "surface Ru": [2.52]}, "height_over_the_clean_face's_outermost_heavy_atom_ang": 1.3, "binding_energy_eV": {"r²SCAN": 199.58, "RPBE": 199.49, "PBEsol": 199.5}, "shifts": [{"from": "free GeCl4's Cl bonded to Ge", "eV": {"r²SCAN": -1.73, "RPBE": -1.9, "PBEsol": -1.7}, "initial-state_part_in_r²SCAN_eV": 1.11, "final-state_part_in_r²SCAN_eV": -2.84}], "in_r²SCAN": {"bader_charge_without_and_with_the_hole_e": [-0.48, 0.01], "species'_gain_of_bader_electrons_with_the_hole": 0.75, "correction_for_the_hole's_images_already_included_eV": 0.0}}, {"line": "Cl 2p3/2", "atom": "Cl3", "which_is": "Cl in GeCl4, bonded to Ge", "atoms_like_it_with_itself": 3, "bond_lengths_ang": {"Ge": [2.12]}, "height_over_the_clean_face's_outermost_heavy_atom_ang": 2.5, "binding_energy_eV": {"r²SCAN": 199.26, "RPBE": 199.17, "PBEsol": 199.15}, "shifts": [{"from": "free GeCl4's Cl bonded to Ge", "eV": {"r²SCAN": -2.05, "RPBE": -2.21, "PBEsol": -2.06}, "initial-state_part_in_r²SCAN_eV": 0.52, "final-state_part_in_r²SCAN_eV": -2.57}], "in_r²SCAN": {"bader_charge_without_and_with_the_hole_e": [-0.47, 0.06], "species'_gain_of_bader_electrons_with_the_hole": 0.83, "range_of_the_like_atoms'_initial-state_shifts_from_this_one_eV": [-0.12, 0.0], "correction_for_the_hole's_images_already_included_eV": -0.01}}, {"line": "Ru 3d5/2", "atom": "Ru4", "which_is": "surface Ru bonded to 9 Ru, and to Cl of the species", "atoms_like_it_with_itself": 1, "bond_lengths_ang": {"Ru": "2.58 to 2.72", "species Cl": [2.52]}, "height_over_the_clean_face's_outermost_heavy_atom_ang": -1.2, "binding_energy_eV": {"r²SCAN": 279.6, "RPBE": 279.63, "PBEsol": 279.66}, "shifts": [{"from": "the substrate's own line", "eV": {"r²SCAN": -0.4, "RPBE": -0.37, "PBEsol": -0.33}, "initial-state_part_in_r²SCAN_eV": -0.36, "final-state_part_in_r²SCAN_eV": -0.04}], "in_r²SCAN": {"bader_charge_without_and_with_the_hole_e": [0.06, -0.23], "correction_for_the_hole's_images_already_included_eV": 0.0}}], "agreement_of_the_functionals": {"shifts_whose_sign_they_agree_on": 4, "shifts_whose_sign_they_disagree_on": 0, "their_mean_span": "0.16 eV, or 9% of the shifts' mean size"}, "clean_face's_top_atoms'_binding_energies_in_r²SCAN_eV": ["Ru bonded to O and 9 Ru, 1.1 Å deep: 280.10", "Ru bonded to 9 Ru, 1.2 Å deep: 279.49", "Ru bonded to 12 Ru, 3.2 Å deep: 280.20"], "structure": {"about": "In Å, with z along the outward normal. The atoms with lines are numbered, and the rest of the species and the slab's nearest atoms follow.", "cell_ang": [[10.788, 0.0, 0.0], [-5.394, 9.343, 0.0], [0.0, 0.0, 23.0]], "atoms": ["Ge1 0.00 0.00 0.00", "Cl2 -1.45 0.84 -1.42", "Cl3 0.09 -2.10 -0.20", "Ru4 -1.21 0.70 -3.92", "Cl -0.83 0.47 1.89", "Cl 1.87 0.97 -0.19", "Ru 0.15 1.50 -5.96", "Ru -1.22 -0.88 -5.96", "Ru -2.59 1.50 -5.96", "Ru 1.49 0.80 -3.89", "Ru 0.05 -1.68 -3.89", "Ru 0.22 3.01 -3.88", "Ru -2.49 -1.69 -3.88", "Ru -3.93 0.79 -3.88", "Ru -2.65 3.01 -3.88", "O 1.47 -0.85 -2.75", "O -1.21 3.82 -2.75", "O -3.92 -0.86 -2.75"]}, "run_times": ["the ground state of a slab in VASP, in PBEsol and then RPBE and then r²SCAN (73 atoms): 2,011 s on 16 vCPUs (AMD EPYC).", "a core hole of a slab in VASP, in PBEsol and then RPBE and then r²SCAN, 4 runs (73 atoms): 1,902 to 3,298 s each on 16 vCPUs (AMD EPYC, Intel Xeon)."]}